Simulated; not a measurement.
{"formula": "LaIrF7", "space_group": "P2_1/c", "property": "refractive index and optical absorption", "method": {"name": "r²SCAN by independent particles, moved to HSE06's gap, without excitons, local fields, phonons or spin–orbit coupling", "program": "dft", "known_error": "We have no test on magnets, and in our tests on 54 other crystals with direct gaps over 1.2 eV, it missed the refractive index measured below the gap by 3% on average."}, "notes": ["Spin–orbit coupling, which is left out, may change the gap and this spectrum.", "The onsets share the error of HSE06's gap. In our one test on a magnet of a 4d or 5d metal HSE06's gap was about 2 eV wider than the measured one, and in 44 magnetic insulators of 3d metals it missed by 0.7 eV on average.", "Coordinates of k are in the reciprocal axes of the conventional cell.", "The remaining notes are on the crystal's structure and ground state.", "With spin–orbit coupling a gap in r²SCAN is usually too narrow, so it needn't be nearer the real one than the gap without.", "The magnetic orders were compared without spin–orbit coupling, which is strong on Ir, and can change which is lowest.", "r²SCAN can choose the wrong magnetic order, or give one to a crystal that really has none."], "caution": "Some of these results are doubtful; see the notes after them.", "structure": {"cell": {"a": 9.299, "b": 5.6, "c": 12.555, "beta": 118.55}, "sites": [["La", "4e", 0.1906, 0.2463, 0.2663], ["Ir", "4e", 0.2725, 0.7454, 0.0429], ["F", "4e", 0.0379, 0.7424, 0.9513], ["F", "4e", 0.0395, 0.6046, 0.7323], ["F", "4e", 0.2575, 0.5566, 0.1699], ["F", "4e", 0.2683, 0.0301, 0.1267], ["F", "4e", 0.2901, 0.5617, 0.4178], ["F", "4e", 0.2814, 0.0433, 0.4625], ["F", "4e", 0.4927, 0.2342, 0.3639]], "relaxed_in": "r²SCAN", "starting_structure": "a guess, made by putting other elements into another crystal's structure, and relaxing or resizing it with learned potentials"}, "values": {"refractive_index_at_long_wavelengths": 1.62, "electronic_permittivity": 2.61, "refractive_index_at_589_nm": 1.72, "refractive_index_at_589_nm_by_polarisation": {"at 27° from a": 1.64, "along b": 1.7, "at 56° from c": 1.83}, "birefringence_at_long_wavelengths": 0.045, "birefringence_at_589_nm": 0.196, "abbe_number": null, "onset_of_direct_absorption_at_1_per_μm_eV": 2.25, "onset_above_band_gap_eV": 0.01, "onset_of_direct_absorption_at_10_per_μm_eV": 2.28, "direct_absorption_at_589_nm_per_μm": 0, "efficiency_of_an_ideal_solar_cell_0.5_μm_thick_by_direct_absorption_percent": 7.9}, "ground_state": {"method": "r²SCAN", "program": "dft", "energy_above_hull_meV_per_atom": 0, "magnetic_order": "antiferromagnetic", "kind_of_order_is_decided_in_this_method": false}, "notes_on_the_results": {"notes": ["Every transition is moved up by 1.62 eV, which makes the least direct gap 2.25 eV, as in HSE06. That is also its band gap, to within 0.02 eV.", "The transition across r²SCAN's least direct gap, at the zone-boundary point k = (0.5, 0.5, 0), is forbidden or nearly so: its Kane energy 2|p|²/m is under 0.01 eV. No transition at that point up to 3.0 eV higher has a mean Kane energy of 1 eV. But absorption is strong just above that gap, so the transition across the least direct gap doesn't describe the edge.", "Some polarisation reaches 1 per μm at 2.25 eV, and at 2.57 eV all of them do, a spread of 0.32 eV. The first polarisation lies at 48° from c and the last nearly perpendicular to the ab plane, 24° apart. In between, the strongest absorption falls back to 0.21 per μm, at 2.49 eV.", "Up to 9 eV, the mean ε₂, smoothed by 0.1 eV, has peaks of 0.20 at 3.3 eV and 1.8 at 6.2 eV.", "The mean index doesn't rise from 656 nm to 486, where it is 1.67 and 1.65, so it has no Abbe number.", "Sunlight (AM1.5G) offers 9.9 mA/cm² above the band gap of 2.24 eV, of which a film 500 nm thick on a mirror, with no reflection at its front, absorbs 4.5. With only the radiative loss of a perfect absorber with that gap, a film's efficiency would be 7.9%. That is as uncertain as the absorption near the edge.", "The shift exceeds the gap that it corrects, so the strength of the absorption near the edge is uncertain. Where that absorption is strong, the index is uncertain too, even at long wavelengths. In a magnet one shift for all transitions is crude, and those within an ion's own shell, which colour many such crystals, are missing. If p, d or f levels of Ir form a band edge, spin–orbit coupling mixes them, which can brighten a weak or forbidden transition, though not one that parity forbids, and can shrink the spread between polarisations. r²SCAN misplaces the f levels of La, so the transitions from or to them are unreliable.", "The remaining notes are on the crystal's structure and ground state.", "The magnetic order is undecided, since the lowest states are too close to rank with confidence.", "The gap depends on the order: in r²SCAN and on the same k-points, another state, with a net moment of 0.5 μB per formula unit, has a gap that is 0.11 eV narrower.", "The ground state's band edges weren't searched for again with spin–orbit coupling, so its gap with that may be too wide.", "Without a U, the gap in r²SCAN of a compound with moments on an open d shell can be several times too narrow."]}, "run_times": {"this_property": ["HSE06 single point with band energies (36 atoms, 12 k-points, bands at 6 k-points, spin-polarised): 1.9 min on 16 vCPUs (AMD EPYC).", "r²SCAN single point with independent-particle optics (36 atoms, 72 k-points, 340 bands, k·p interpolation between the k-points, spin-polarised): 4.5 min on 16 vCPUs (AMD EPYC).", "r²SCAN single point with independent-particle optics (36 atoms, 72 k-points, 1 k-point for the optics, 116 empty bands, spin-polarised): 3.2 min on 16 vCPUs (AMD EPYC).", "Together these used 2.6 vCPU-hours."]}}